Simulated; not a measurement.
{"formula": "LuNiGa", "space_group": "Pnma", "property": "relaxed structure and formation energy", "method": {"name": "r²SCAN", "program": "dft", "known_error": "On alloys and other crystals with few anions or none in our tests, it missed measured formation enthalpies by 0.05 eV per atom and volumes by 1.5% on average. Its competing phases and elements may have used any of our builds. Put on one zero, their energies agreed within 0.13 meV per atom in nine of ten, but about one magnetic run in fifty ended in another state."}, "notes": ["A learned potential took the relaxation's first steps, and DFT finished it. No distortion of lower symmetry was looked for, except any that an order of spins or orbitals brings, so the crystal may be unstable against one.", "The hull is built from a list of measured and predicted phases of these elements, in the same method. Most of those were relaxed by a learned potential and then loosely by DFT, which in a few left the potential's cell as it was.", "In our tests the cohesive energies of 22 transition metals missed by 0.4 eV per atom on average, and a compound carries its elements' errors in proportion.", "The states at the Fermi level are averaged over about 0.1 eV.", "The formation energy is relative to hcp Lu (ferromagnetic in r²SCAN, unlike the real metal; the moments lower that metal by about 25 meV per Lu atom), ferromagnetic fcc Ni and α-Ga."], "values": {"formation_energy_eV_per_atom": -0.674, "energy_above_hull_meV_per_atom": 0, "cohesive_energy_eV_per_atom": 4.61, "band_gap_eV": 0.0, "states_at_fermi_level_per_eV_per_atom": 0.55, "unenhanced_sommerfeld_coefficient_mJ_per_K2_per_mol_of_atoms": 1.29, "density_g_per_cm3": 10.01, "volume_Å3_per_atom": 16.78, "magnetic_order": "none", "dimensions_of_bonding": 3, "is_polar": false, "nearest_neighbours_Å": {"Ni–Ga": 2.45, "Lu–Ni": 2.78}, "neighbours": {"Lu": "6 Ni at 2.78 to 3.22 Å, 6 Ga (3 at 2.95, 1 at 2.99 and 2 at 3.05 Å) and 4 Lu (2 at 3.42 and 2 at 3.54 Å)", "Ni": "4 Ga (2 at 2.45, 1 at 2.47 and 1 at 2.60 Å) and 6 Lu at 2.78 to 3.22 Å", "Ga": "4 Ni (2 at 2.45, 1 at 2.47 and 1 at 2.60 Å) and 6 Lu (3 at 2.95, 1 at 2.99 and 2 at 3.05 Å)"}, "shortest_distances_of_other_pairs_Å": {"Ga–Ga": 3.38, "Ni–Ni": 3.75}, "lowest_mixture_of_other_formulas": [{"formula": "Lu2NiGa3", "space_group": "P6_3/mmc", "share_of_atoms": 0.462, "formation_energy_eV_per_atom": -0.707, "structure_is_by_analogy": true}, {"formula": "Lu3Ni6Ga2", "space_group": "Im-3m", "share_of_atoms": 0.282, "formation_energy_eV_per_atom": -0.568, "structure_is_by_analogy": true}, {"formula": "Lu2Ni2Ga", "space_group": "Immm", "share_of_atoms": 0.256, "formation_energy_eV_per_atom": -0.602, "structure_is_by_analogy": true}], "energy_above_that_mixture_meV_per_atom": -33}, "structure": {"cell": {"a": 6.665, "b": 4.203, "c": 7.189}, "sites": [["Lu", "4c", 0.0145, 0.25, 0.1974], ["Ni", "4c", 0.2902, 0.25, 0.9063], ["Ga", "4c", 0.1797, 0.25, 0.5785]], "relaxed_in": "r²SCAN", "before_relaxation": {"source": "a calculated one from the Materials Project", "space_group": "Pnma", "cell": {"a": 6.641, "b": 4.201, "c": 7.182}, "sites": [["Lu", "4c", 0.0159, 0.25, 0.1967], ["Ni", "4c", 0.2883, 0.25, 0.9041], ["Ga", "4c", 0.1779, 0.25, 0.5775]]}}, "notes_on_the_results": {"notes": ["Another structure of this formula, one built by analogy with a form of CeNiGa, in space group P-62m, lies 26 meV per atom above the crystal.", "The relaxed crystal is itself among the listed phases, one from the Materials Project, and the Materials Project or the COD lists a sample in its space group.", "No lower state came from starting with parallel or opposed spins."]}, "run_times": {"relaxation_and_ground_state": ["r²SCAN single point, 12 runs: from 15 s (12 atoms, 168 k-points, light settings) to 69 s (24 atoms, 96 k-points, spin-polarised, light settings) on 4 vCPUs, summing to 7.8 min.", "r²SCAN relaxation (12 atoms, 200 k-points, 6 steps): 49 s on 4 vCPUs (Intel Xeon Platinum 8488C).", "r²SCAN single point with band energies (12 atoms, 224 k-points, bands at 204 k-points): 51 s on 4 vCPUs (Intel Xeon Platinum 8375C).", "Together these used 38 vCPU-minutes."]}}